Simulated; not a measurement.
{"formula": "YZrIrO6", "space_group": "P-31c", "property": "magnetic ground state among collinear orders", "method": {"name": "r²SCAN", "program": "dft", "known_error": "On insulators without a U in our tests, it told rightly whether a magnet has a net moment or is an antiferromagnet in 124 of 135, missed measured ordered moments by 0.4 μB on average, and gave an order to 9 of 22 that really have none. Its competing phases and elements may have used any of our builds. Put on one zero, their energies agreed within 0.13 meV per atom in nine of ten, but about one magnetic run in fifty ended in another state."}, "notes": ["The moments are spins alone, and a site's is that within a sphere whose radius is about 0.4 of its atom's shortest bond. That holds only a third to three quarters of a 4d or 5d ion's spin.", "The values with spin–orbit coupling rest on a further run, with no atom moved and the spins started along c. All the others leave it out.", "The magnetic orders were compared without spin–orbit coupling, which is strong on Ir, and can change which is lowest."], "caution": "Some of these results are doubtful; see the notes after them.", "values": {"magnetic_order": "antiferromagnetic", "kind_of_order_is_decided_in_this_method": true, "net_moment_μB_per_formula_unit": 0.0, "site_moments_μB": {"Ir": [0.81, -0.81], "O": [0.18, -0.18, 0.07, -0.07]}, "with_spin_orbit": {"sizes_of_spin_moments_μB": {"Ir": 0.72, "O": 0.1}}, "without_it_on_the_same_k_points": {"sizes_of_spin_moments_μB": {"Ir": 0.81, "O": {"from": 0.07, "to": 0.18}}}, "list_of_orders": [{"order": "the ground state's order (spins opposed in none of the Ir–Ir pairs at 5.27 Å and all at 5.73 Å)", "energy_meV_per_magnetic_atom": -13.2}, {"order": "parallel spins", "energy_meV_per_magnetic_atom": 0}, {"order": "spins opposed in 2/3 of the Ir–Ir pairs at 5.27 Å and half at 5.73 Å", "energy_meV_per_magnetic_atom": 0.3}, {"order": "spins opposed in 2/3 of the Ir–Ir pairs at 5.27 Å and none at 5.73 Å", "energy_meV_per_magnetic_atom": 9.1}]}, "structure": {"cell": {"a": 5.265, "c": 9.784}, "sites": [["Y", "2b", 0, 0, 0], ["Zr", "2c", "1/3", "2/3", 0.25], ["Ir", "2d", "2/3", "1/3", 0.25], ["O", "12i", 0.0187, 0.3609, 0.6371]], "relaxed_in": "r²SCAN", "starting_structure": "a calculated one from the Alexandria database"}, "ground_state": {"method": "r²SCAN", "program": "dft", "energy_above_hull_meV_per_atom": 103}, "notes_on_the_results": {"notes": ["By their coarse meshes of k-points, the list's energies can be several meV off.", "Spins are parallel out to 5.27 Å, and opposed in all of the Ir–Ir pairs at 5.76 Å and in all at 7.80 Å. The spins form alternating (001) layers, 4.9 Å apart.", "This is the lowest state found from 23 collinear starts. The list's distances and energies, per Ir, are from rougher runs with fewer k-points, on one structure close to the final one. With the two compared states relaxed and with the full k-points, this state lies 13.3 meV per Ir below parallel spins. The list leaves out further states, from +10.1 up. In the list, the state at 0 is a metal.", "The starting structure's symmetry leaves electrons in a partly filled degenerate level, so strains that split it were tried too, and led to this state. Parallel spins weren't found with the same distortion, so the small difference between the two may hold more than a coupling of the spins.", "A distortion to a lower symmetry strains the crystal by up to 0.7% and shifts atoms by up to 0.08 Å, which is averaged out in the structure that is given. Before that averaging, Ir has 6 O (2 at 1.93, 2 at 1.99 and 2 at 2.00 Å).", "Without a U, the gap in r²SCAN of a compound with moments on an open d shell can be several times too narrow.", "By the formula's charges, its Ir has four 5d electrons, and in an octahedron spin–orbit coupling usually leaves such an ion with no moment (J = 0). So the real crystal may well have no moments on Ir, and no order of them. In our tests K₂OsBr₆ and Ba₂YIrO₆ kept their moments even with the coupling, though both are really non-magnetic (Warzanowski et al., doi:10.1103/PhysRevB.108.125120, 2023; and Hammerath et al., arXiv:1707.06027, 2017)."]}}